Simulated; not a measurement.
{"series": "Core levels after a step on hydroxylated hexagonal La₂O₃(0001), with 10.0 OH per nm²: AlL₃ binds at O–H and loses L as HL", "what_changes": "the ligand L", "about": "These values are gathered from the members' own records, and the series may have further members that aren't given here. A pair of members is compared in the methods that have both. The methods disagree on it if two put it in opposite orders, each by more than any stated margin, and it's otherwise too close to tell if one is within that margin. Signs are counted likewise. A percentage is null where the mean size is within the margin. Agreement between methods doesn't show that they're right.", "quantities": [{"quantity": "Al 2p3/2 binding energy from the clean face's vacuum level, in eV", "methods_and_checks": ["Plane-wave PAW DFT in VASP 6.6.1, as the difference of total energies with and without a core hole, corrected on a surface for the hole's periodic images. Each functional takes the same structure, which r²SCAN+rVV10 in our DFT code relaxed, mostly from a learned potential's proposal. Each element's binding energies are tied to one measured line, so the functionals' agreement on their size shows little, and it's their changes between members that test them. The runs have a frozen core, and on our test molecules r²SCAN's 2p shifts of Al, Si, P and S were on average 6 to 7% larger than all-electron PySCF's, by up to 0.6 eV, and some metals' were off by as large a share or more. A small shift whose initial- and final-state parts nearly cancel can be off by a larger one. A member with unlike atoms of an element gives the sort that its note names. Unless the quantity names an element, that atom can be of another element from one member to the next, as the one that binds comes first. Outside metals each face has its own zero, its vacuum level, so a change of binding energy between faces includes that of their potentials, and spectra wouldn't show it as it stands. Members can differ in their site and coverage, and their own records have the known errors."], "members": [{"member": "Cl (monomer)", "note": "2p3/2 of Al in AlCl2, bonded to 2 Cl, and to 2 O of the surface; its own record has a doubt; its sort is unchecked against measurements. Its energy was slow to settle, as La₂O₃'s is without a hole too.", "r²SCAN": 77.86, "HSE06": 77.81, "PBEsol": 77.64}, {"member": "Et (monomer)", "note": "2p3/2 of Al in C4H10Al, bonded to 2 C, and to 2 O of the surface; its own record has a doubt; its sort is unchecked against measurements. Its energy was slow to settle, as La₂O₃'s is without a hole too.", "r²SCAN": 76.26, "HSE06": 76.2, "PBEsol": 76.15}], "agreement": {"margin": 0.1, "all methods": {"on_each_member's_sign": {"agree": 2, "disagree": 0}, "on_each_pair's_order": {"agree": 1, "disagree": 0}}, "HSE06 against r²SCAN": {"on_each_member's_sign": {"agree": 2, "disagree": 0}, "on_each_pair's_order": {"agree": 1, "disagree": 0}, "mean_difference": -0.055, "mean_absolute_difference_as_percent_of_the_mean_size": 0.1, "mean_absolute_difference_in_changes_between_members_as_percent_of_their_mean_size": 0.6}, "PBEsol against r²SCAN": {"on_each_member's_sign": {"agree": 2, "disagree": 0}, "on_each_pair's_order": {"agree": 1, "disagree": 0}, "mean_difference": -0.165, "mean_absolute_difference_as_percent_of_the_mean_size": 0.2, "mean_absolute_difference_in_changes_between_members_as_percent_of_their_mean_size": 6.9}}}, {"quantity": "shift from the substrate's own line, of a surface atom that the species has changed, in eV", "methods_and_checks": ["Plane-wave PAW DFT in VASP 6.6.1, as the difference of total energies with and without a core hole, corrected on a surface for the hole's periodic images. Each functional takes the same structure, which r²SCAN+rVV10 in our DFT code relaxed, mostly from a learned potential's proposal. Each element's binding energies are tied to one measured line, so the functionals' agreement on their size shows little, and it's their changes between members that test them. The runs have a frozen core, and on our test molecules r²SCAN's 2p shifts of Al, Si, P and S were on average 6 to 7% larger than all-electron PySCF's, by up to 0.6 eV, and some metals' were off by as large a share or more. A small shift whose initial- and final-state parts nearly cancel can be off by a larger one. A member with unlike atoms of an element gives the sort that its note names. Unless the quantity names an element, that atom can be of another element from one member to the next, as the one that binds comes first. Outside metals each face has its own zero, its vacuum level, so a change of binding energy between faces includes that of their potentials, and spectra wouldn't show it as it stands. Members can differ in their site and coverage, and their own records have the known errors."], "members": [{"member": "Cl (monomer)", "note": "1s of surface O bonded to 3 La, and to Al of the species; its own record has a doubt; its sort is unchecked against measurements. Its energy was slow to settle, as La₂O₃'s is without a hole too.", "r²SCAN": 0.82, "HSE06": 0.84, "PBEsol": 0.71}, {"member": "Et (monomer)", "note": "1s of surface O bonded to 3 La, and to Al of the species; its own record has a doubt; its sort is unchecked against measurements. Its energy was slow to settle, as La₂O₃'s is without a hole too.", "r²SCAN": 0.66, "HSE06": 0.69, "PBEsol": 0.56}], "agreement": {"margin": 0.1, "all methods": {"on_each_member's_sign": {"agree": 2, "disagree": 0}, "on_each_pair's_order": {"agree": 1, "disagree": 0}}, "HSE06 against r²SCAN": {"on_each_member's_sign": {"agree": 2, "disagree": 0}, "on_each_pair's_order": {"agree": 1, "disagree": 0}, "mean_difference": 0.025, "mean_absolute_difference_as_percent_of_the_mean_size": 3.4, "mean_absolute_difference_in_changes_between_members_as_percent_of_their_mean_size": 6.2}, "PBEsol against r²SCAN": {"on_each_member's_sign": {"agree": 2, "disagree": 0}, "on_each_pair's_order": {"agree": 1, "disagree": 0}, "mean_difference": -0.105, "mean_absolute_difference_as_percent_of_the_mean_size": 14.2, "mean_absolute_difference_in_changes_between_members_as_percent_of_their_mean_size": 6.3}}}]}